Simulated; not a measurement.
{"formula": "Ca3YSe4", "space_group": "Cmmm", "property": "plasma frequency and Fermi velocity", "method": {"name": "r²SCAN+rVV10", "program": "The DFT code and BoltzTraP2 26.3.1", "known_error": "In our tests on 28 metals, its plasma frequencies missed the measured ones by 13% in the median and were mostly too high, most of all in the magnets Fe and FeSn, at 1.7 and 2.6 times the measured."}, "notes": ["BoltzTraP2 interpolated the bands from 432 irreducible k-points. The sums over the Fermi surface are at 300 K, without spin–orbit coupling. The plasma frequency is Drude's, unscreened. All electrons are taken to have one mean free path λ, which isn't calculated. Correlations that make electrons heavier are left out."], "values": {"plasma_frequency_eV": 3.43, "rms_fermi_velocity_1e5_m_per_s": 6.85, "resistivity_times_mean_free_path_1e-16_ohm_m2": 29.0, "lowest_plasma_frequency_eV": 3.21, "highest_plasma_frequency_eV": 3.68, "resistivity_times_mean_free_path_along_best_axis_1e-16_ohm_m2": 26.1, "resistivity_times_mean_free_path_along_worst_axis_1e-16_ohm_m2": 33.4}, "structure": {"cell": {"a": 8.283, "b": 11.691, "c": 4.126}, "sites": [["Ca", "2a", 0, 0, 0], ["Ca", "4f", 0.25, 0.25, 0.5], ["Y", "2b", 0.5, 0, 0], ["Se", "4h", 0.2536, 0, 0.5], ["Se", "4i", 0, 0.2527, 0]], "relaxed_in": "r²SCAN+rVV10", "starting_structure": "a calculated one from the Alexandria database"}, "ground_state": {"method": "r²SCAN+rVV10", "program": "dft", "energy_above_hull_meV_per_atom": 13, "magnetic_order": "none"}, "notes_on_the_results": {"notes": ["The plasma frequency is 3.68 eV along c, 3.37 along a and 3.21 along b, with a root mean square of 3.43. On their own k-mesh, these sums have 0.24 states per eV and atom at the Fermi level.", "The resistivity times λ is 26.1 × 10⁻¹⁶ Ω m² along c, 28.4 along a and 33.4 along b, with a harmonic mean of 29.0."]}, "run_times": {"this_property": ["r²SCAN+rVV10 single point with band energies, 5 runs (8 atoms, 240 k-points): from 11 s (bands at 432 k-points) to 18 s (bands at 320 k-points) on 16 vCPUs (AMD EPYC), summing to 70 s.", "BoltzTraP2, band interpolation and Boltzmann transport, 3 runs (8 atoms, 2 bands): from 3 s (185 irreducible k-points) to 4 s (432 irreducible k-points) on 4 vCPUs (AMD EPYC), summing to 11 s.", "Together these used 19 vCPU-minutes."]}}